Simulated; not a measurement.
{"formula": "Lu2Ge2O7", "space_group": "P-1", "property": "point defect", "of": {"defect": "Mg on Lu's site", "site": ["Lu", "2i", 0.2313, 0.4462, 0.2434]}, "method": {"name": "HSE06 supercell at one k-point, with the atoms held where r²SCAN left them after a search in PBEsol, and corrected for its size", "program": "VASP 6.6.1, with our DFT code for the band gap and the permittivities, and pydefect 0.10.1 for the correction", "known_error": "Only two deep acceptors' levels were checked, which were 0.06 and 0.13 eV deeper than measured; it binds localised holes less deeply than our study in r²SCAN, by up to 2 eV in the widest gaps."}, "notes": ["This Mg has no valence electron left to give once the defect's charge is −1, so at +1 the further holes are on the host's atoms. Only the nearest neighbours are listed, so longer bonds may be left out.", "The remaining notes are on the crystal's structure and ground state.", "The gap in r²SCAN is typically 20 to 30% too narrow, by our tests."], "caution": "Some of these results are doubtful; see the notes after them.", "values": {"host_band_gap_eV": 5.3, "stable_charges": [1, 0, -1], "further_charges_may_be_stable": true, "transition_levels": [{"charges": "+1/0", "above_valence_band_eV": 0.36, "below_conduction_band_eV": 4.95}, {"charges": "0/-1", "above_valence_band_eV": 0.88, "below_conduction_band_eV": 4.42}]}, "structure": {"cell": {"a": 6.583, "b": 6.795, "c": 6.824, "alpha": 83.87, "beta": 63.16, "gamma": 82.19}, "sites": [["Lu", "2i", 0.2313, 0.4462, 0.2434], ["Lu", "2i", 0.2447, 0.8444, 0.8366], ["Ge", "2i", 0.2302, 0.9387, 0.3514], ["Ge", "2i", 0.298, 0.3336, 0.7299], ["O", "2i", 0.0385, 0.9008, 0.6403], ["O", "2i", 0.1369, 0.1613, 0.9271], ["O", "2i", 0.1435, 0.4632, 0.5959], ["O", "2i", 0.2555, 0.7657, 0.1692], ["O", "2i", 0.3516, 0.5114, 0.87], ["O", "2i", 0.3921, 0.1442, 0.2453], ["O", "2i", 0.4481, 0.7937, 0.4518]], "relaxed_in": "r²SCAN", "starting_structure": "a calculated one from the Open Quantum Materials Database"}, "ground_state": {"method": "r²SCAN", "program": "our DFT code", "energy_above_hull_meV_per_atom": 46, "magnetic_order": "none"}, "notes_on_the_results": {"notes": ["Charges from +3 to −1 were calculated, in a supercell of 88 atoms whose images lie 9.9 Å apart. There, at one mean-value k-point, away from Γ, VASP relaxed 16 defect structures with PBEsol, and then, with r²SCAN, the best at each charge that the defect held. A relaxation stops, often at its first step in the second functional, once it is predicted to gain under 4 meV more in the first or 8 meV in the second, and that gain is counted. One that runs out of steps may have up to 50 meV left. The size correction (after Kumagai and Oba) uses a static permittivity of 11.0 to 14.9 by axis. Of two sites it is on the one that is lowest at a charge of −1, by 0.46 eV in PBEsol. Its other charges were started only there, and on another site its levels may differ.", "VASP then ran HSE06 on three of the defect's structures and on the perfect cell, with the atoms held. Those are the states that were stable in r²SCAN or might become so, and the hybrid hasn't tested any other charge. The valence-band top is the perfect cell's highest level, moved by r²SCAN's step from its k-point to the true top, and the gap of 5.3 eV is HSE06's by our DFT code.", "As the Fermi level rises through the gap, the defect's charge goes from +1 to 0, then −1. (+1/0) lies 0.36 eV above the valence-band top and 4.95 eV below the conduction-band bottom. (0/−1) lies 0.88 eV above the valence-band top and 4.42 eV below the conduction-band bottom.", "Counting from the valence-band top, the study from r²SCAN's energies, in the same gap, has (0/−1) at 1.38 eV. That study's energy at a charge of 0 isn't plain r²SCAN's, whose self-interaction tends to spread a carrier. The trapped hole's energy is taken from its orbital, as calculated in the same structure without that carrier.", "At a charge of −1, it has 6 O at 2.04 to 2.72 Å, where Lu had 6 O at 2.18 to 2.54 Å. At a charge of 0, with one unpaired electron and 77% of the atoms' spin on one O, it has 6 O at 2.01 to 2.64 Å, where Lu had 6 O at 2.18 to 2.54 Å. At a charge of +1, it has 5 O at 1.93 to 2.26 Å, where Lu had 6 O at 2.18 to 2.54 Å (of which 1 O is now 2.98 Å away), and lies 0.5 Å off the site, and one O atom has moved 2.1 Å off its site, and two O have formed a bond of 1.49 Å.", "At a charge of +1, HSE06 leaves a force of 1.2 eV/Å, net of any in the perfect cell, on an atom, so that state might gain up to some tenths of an eV by relaxing. With self-interaction taken out, the study in r²SCAN traps a hole 1.38 eV from the valence-band top, at a charge of 0. Methods can differ by half an eV or more on such a carrier, even on one structure.", "No starting structure put a second hole into the first one's distortion, so a state with two may lie lower than any here, which would deepen its level or add one.", "In the study in r²SCAN, the last hole at a charge of +1 is bound hardly more deeply, if at all, than one that traps itself in the perfect crystal, which gains 0.93 eV with its self-interaction avoided. So it may belong or pass to the host, and that charge may not be stable. HSE06 often makes so wide a gap too narrow, by a few tenths of an eV or, in the widest, by over 2 eV, so levels may lie further from one edge or both than is given, and one just inside the true gap may be missed.", "The remaining notes are on the crystal's structure and ground state.", "The crystal's relaxation began in space group P1 with 22 atoms in the primitive cell, and ended within 0.03 Å of the higher symmetry of space group P-1.", "The crystal lies 46 meV per atom above another structure of this formula, one built by analogy with a form of Ho₂Ge₂O₇, in space group Fd-3m.", "Another structure of this formula, a measured one (COD 1563634) in space group P4_12_12, lies 28 meV per atom below the crystal."]}, "run_times": {"this_property": ["Our DFT code, r²SCAN single point (22 atoms, 36 k-points): 20 s on 4 vCPUs (AMD EPYC).", "Our DFT code, r²SCAN single point (22 atoms, 180 k-points): 25 s on 16 vCPUs (AMD EPYC).", "Our DFT code, HSE06 single point with band energies (22 atoms, 3×3×3 k-mesh, bands at 1 k-point): 1.9 min on 16 vCPUs (AMD EPYC).", "Our DFT code, r²SCAN single point with band energies (22 atoms, 80 k-points, bands at 4 k-points): 16 s on 16 vCPUs (AMD EPYC).", "Our DFT code, r²SCAN DFPT Γ-point phonons, permittivity and Born charges with their ground state (22 atoms, 36 k-points, further k-points of its own for the field's response): 54 s on 16 vCPUs (AMD EPYC).", "pydefect, finite-size charge corrections, 29 runs: 1 to 4 s each on 4 vCPUs, summing to 64 s.", "Its runs, timed or not, include those on the perfect crystal, and the semilocal search for the defect's structures."]}}